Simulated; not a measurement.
{"formula": "C4H20MnN4Te2", "space_group": "C2/c", "property": "vacancy", "of": {"defect": "Mn vacancy", "charge": 0}, "method": {"name": "r²SCAN+rVV10 supercell, relaxed in a fixed cell", "program": "dft", "known_error": "In 25 pure metals the vacancy's energy was 0.3 eV from the measured one on average and up to 1.1 eV off, and five vacancies other than O's in compounds with a gap were 0.2 to 1.1 eV too low; no alloy or metallic compound was checked, and of magnetic compounds only two oxides, whose O vacancies were 0.3 and 0.9 eV too high."}, "notes": ["It is in an antiferromagnetic supercell of 124 atoms that repeats every 9.3 Å.", "In the compound the chemical potential of Mn is at most its element's, and wherever it is lower, the vacancy costs less by as much.", "Only the neutral defect was calculated, though in a crystal with a gap a charged one may cost less.", "The values leave out spin–orbit coupling.", "The remaining notes are on the crystal's structure and ground state.", "Without a U, the gap in r²SCAN+rVV10 of a compound with moments on an open d shell can be several times too narrow.", "r²SCAN+rVV10 can choose the wrong magnetic order, or give one to a crystal that really has none."], "caution": "Some of these results are doubtful; see the notes after them.", "structure": {"cell": {"a": 17.486, "b": 6.2, "c": 11.919, "beta": 109.7}, "sites": [["N", "8f", 0.0644, 0.2031, 0.4008], ["N", "8f", 0.106, 0.2377, 0.0497], ["H", "8f", 0.0333, 0.3439, 0.3727], ["H", "8f", 0.0585, 0.1161, 0.3253], ["H", "8f", 0.0802, 0.3783, 0.0643], ["H", "8f", 0.1159, 0.259, 0.9706], ["H", "8f", 0.1639, 0.2978, 0.5506], ["H", "8f", 0.1714, 0.3805, 0.4118], ["H", "8f", 0.1733, 0.2064, 0.2316], ["H", "8f", 0.1859, 0.1055, 0.4559], ["H", "8f", 0.2133, 0.0625, 0.1366], ["H", "8f", 0.2265, 0.3455, 0.1504], ["Mn", "4a", 0, 0, 0], ["C", "8f", 0.1512, 0.2509, 0.4577], ["C", "8f", 0.1843, 0.2131, 0.1469], ["Te", "8f", 0.0692, 0.2737, 0.7178]], "relaxed_in": "r²SCAN+rVV10", "starting_structure": "a calculated one from the Materials Project"}, "values": {"formation_energy_with_its_atom_put_in_its_element_eV": 3.11, "the_same_with_no_atom_moved_eV": 4.77, "element_as": "antiferromagnetic δ-Mn (space group Im-3m, lower in r²SCAN+rVV10 than its usual form)", "change_of_net_moment_muB": 3.0}, "ground_state": {"method": "r²SCAN+rVV10", "program": "dft", "energy_above_hull_meV_per_atom": 59, "magnetic_order": "antiferromagnetic"}, "notes_on_the_results": {"notes": ["Relaxing moves the nearest atoms: 4 N by between 0.08 Å inwards and 0.12 Å outwards; 6 H by 0.12 to 1.29 Å inwards. That counts only the distance from the site, and the whole move is up to 1.78 Å. The distances that shorten by 0.4 Å or more, to under 3.6 Å, are 2 H–Te from 3.68 to 3.24 Å, 2 H–Te from 4.72 to 3.29 Å, 2 H–N from 3.20 to 2.24 Å, 2 H–N from 3.34 to 2.41 Å, 2 N–N from 3.85 to 3.18 Å, 2 H–N from 2.91 to 2.47 Å and 51 more, which may include new bonds. Further out, 2 H move by 0.7 Å.", "The crystal's gap in r²SCAN+rVV10 is 1.48 eV, and the vacancy leaves 1.0 empty states in it, about 0.5 eV above the valence band, and 1.0 empty states about 0.2 eV above the valence band. Further empty levels lie down to about 0.2 eV under the conduction band.", "Many real oxides, nitrides and halides trap a hole on one or two anions beside a cation's vacancy, and a functional without exact exchange tends to spread it. So such a vacancy's empty levels may lie much deeper in the gap, and nothing here shows that it is a shallow acceptor.", "One Mn lies 8.6 Å away, about as far as the supercell reaches, yet its bond to one N, which is 6.7 Å from the defect, goes from 2.27 to 2.14 Å. So the distortion may be that of the defect and its copies together, and a lone one's may differ. A learned potential (PET-OMat) gave DFT its first guess. It also pushed the atoms around this vacancy to look for other minima, and the lowest that it reached in that way led DFT to the same energy as another starting structure. From the undistorted crystal, DFT reached the same energy. Four further starting structures for DFT had a new bond between two of the vacancy's anions, or one anion moved into the empty site. Those gave no clearly lower form. Also relaxed: the same site from a starting structure with an anion in the empty site, 1.07 eV higher (its largest move is H's 3.81 Å and its shortest new contact is H–N at 1.05 Å); the same site from a starting structure with bonded anions, 1.21 eV higher (its largest move is H's 3.03 Å and its shortest new contact is N–N at 1.45 Å); the same site from a starting structure with an anion in the empty site, 1.58 eV higher (its largest move is H's 2.57 Å and its shortest new contact is C–H at 1.09 Å); the same site from a starting structure with bonded anions, 2.16 eV higher."]}, "run_times": {"this_property": ["The learned potential PET-OMat, relaxations of a supercell with a vacancy (123 atoms, 1 defect position): 11 min on 16 vCPUs (AMD EPYC).", "r²SCAN+rVV10 relaxation in a fixed cell, 8 runs (8 k-points, spin-polarised): from 48 s (124 atoms, 7 steps) to 5.8 min (123 atoms, 38 steps) on 16 vCPUs (AMD EPYC), summing to 24 min.", "r²SCAN+rVV10 single point, 8 runs (spin-polarised): from 16 s (62 atoms, 16 k-points) to 39 s (123 atoms, 18 k-points) on 16 vCPUs (AMD EPYC), summing to 4.0 min.", "Together these used 10 vCPU-hours.", "Its runs, timed or not, include those on the perfect crystal, but not any shared ones behind its element's energy."]}}